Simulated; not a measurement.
{"formula": "Sc3IrPd2Sn3", "space_group": "P-62m", "property": "orbital make-up of the electronic states", "method": {"name": "r²SCAN, with Löwdin's projections of the states", "program": "our DFT code", "known_error": "In our tests on 61 crystals, our DFT code and VASP agreed within 0.05 eV on a centre and 1 point on a share nine times in ten, but another choice of orbitals often changes a share by 10 to 60% of itself, and typically moves a centre by 0.1 eV, or by 0.3 for an early metal's d and 0.7 for a metal's p."}, "notes": ["Our DFT code projects the states on free atoms' orbitals, made orthogonal by Löwdin's method, and our own script averages over energy, so counts and shares are approximate.", "A shell's centre is the mean energy of the middle 80% of its filled states, over all its element's atoms, and its marks are the means around their 10% and 90% points. Its count includes its share of the bonds, so a formally empty shell has one too.", "Energies are from the Fermi level, and states are counted down to −12 eV, or −17 for Sc 3d, Sn 5s and Sn 5p. A shell may have gaps between its marks, so its centre is a mean and needn't be a level. Weight in a distant band can pull a mark far out, and the centre too.", "Densities of states are of both spins, and are converged to about 5%, except beside narrow peaks and in dips. Those at the Fermi level are averaged over about 0.1 eV, so beside a steep edge they take in its tail.", "The rest of the states lies in shells that aren't named, such as most elements' outer s, or in no orbital, as between the atoms. Most metals' empty p shells aren't projected on, so their neighbours' counts and shares take in part of that weight.", "The d shell of Sc is wide enough to take in part of the neighbours' states, so its weight in the filled states and at the Fermi level can be too high.", "These states are calculated without spin–orbit coupling, which would split Ir 5d and Sn 5p."], "structure": {"cell": {"a": 7.48, "c": 3.589}, "sites": [["Sc", "3f", 0.3876, 0, 0], ["Ir", "1a", 0, 0, 0], ["Pd", "2d", "1/3", "2/3", 0.5], ["Sn", "3g", 0.7269, 0, 0.5]], "relaxed_in": "r²SCAN", "starting_structure": "a calculated one from the Open Quantum Materials Database"}, "values": {"filled_shells": {"Sc 3d": {"electrons_per_atom": 1.8, "centre_eV": -2.13, "lower_mark_eV": -5.6, "upper_mark_eV": -0.3}, "Ir 5d": {"electrons_per_atom": 8.2, "centre_eV": -2.92, "lower_mark_eV": -5.0, "upper_mark_eV": -1.1}, "Pd 4d": {"electrons_per_atom": 9.3, "centre_eV": -3.55, "lower_mark_eV": -4.5, "upper_mark_eV": -2.4}, "Sn 5s": {"electrons_per_atom": 1.4, "centre_eV": -8.02, "lower_mark_eV": -9.8, "upper_mark_eV": -3.3}, "Sn 5p": {"electrons_per_atom": 3.0, "centre_eV": -3.16, "lower_mark_eV": -5.9, "upper_mark_eV": -0.7}}, "states_at_the_fermi_level_per_eV_per_atom": 0.35, "mean_states_per_eV_per_atom_in_ranges_from_the_fermi_level": {"−1.5 to 0 eV": 0.55, "−0.3 to 0 eV": 0.45, "0 to 0.3 eV": 0.26, "0 to 1.5 eV": 0.61}, "shares_at_the_fermi_level_percent": {"Sc 3d": 51, "Sn 5p": 18, "Pd 4d": 6, "Ir 5d": 6, "Sn 5s": 1, "the rest": 19}, "states_at_the_fermi_level_per_eV_per_atom_of_its_element": {"Sc 3d": 0.53, "Ir 5d": 0.18, "Pd 4d": 0.095, "Sn 5s": 0.007, "Sn 5p": 0.19}}, "ground_state": {"method": "r²SCAN", "program": "our DFT code", "energy_above_hull_meV_per_atom": 0, "magnetic_order": "none"}, "notes_on_the_results": {"notes": ["Within 1.5 eV of the Fermi level the density of states, per eV and atom and averaged over about 0.1 eV, is highest (1.39) at +1.45 eV. Within 1.5 eV of the Fermi level it is lowest (0.23) at +0.25 eV."]}, "run_times": {"this_property": ["Our DFT code, r²SCAN single point with density of states (9 atoms, 360 k-points, 1,800-point k-mesh for the density of states): 22 s on 16 vCPUs (AMD EPYC)."]}}